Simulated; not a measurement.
{"formula": "AgGaGeSe4", "space_group": "I-4", "property": "effective masses", "method": {"name": "r²SCAN+rVV10 without spin–orbit coupling or phonons, as the bare bands' conductivity masses, averaged over each edge's carriers at 300 K", "program": "The DFT code and BoltzTraP2 26.3.1", "known_error": "In our tests against HSE06 with spin–orbit coupling, r²SCAN's mean masses were 8% off for the electrons of 12 semiconductors and 13% off for the holes of nine, which were mostly too light."}, "notes": ["A carrier's mass is the harmonic mean over directions.", "The distance to the next band is the least at one k-point, among the states within 0.1 eV of the edge.", "Coordinates of k are in the reciprocal axes of the conventional cell.", "The remaining notes are on the crystal's structure and ground state.", "r²SCAN+rVV10 puts Cu's and Ag's filled d levels too high, so such a compound's gap is typically 0.6 to 1.1 eV too narrow, and can close."], "structure": {"cell": {"a": 5.765, "c": 10.458}, "sites": [["Ag", "2a", 0, 0, 0], ["Ga", "2c", 0, 0.5, 0.25], ["Ge", "2b", 0, 0, 0.5], ["Se", "8g", 0.2207, 0.2409, 0.6383]], "relaxed_in": "r²SCAN+rVV10", "starting_structure": "a calculated one, made by putting other elements into a structure from the Materials Project or the Crystallography Open Database and relaxing it with the learned potential PET-OMat"}, "values": {"electron_mass_mₑ": 0.2, "electron_masses_by_direction_mₑ": {"in the ab plane": 0.17, "along c": 0.27}, "electron_density_of_states_mass_mₑ": 0.19, "effective_density_of_conduction_states_at_300_K_per_cm3": 2.1e+18, "conduction_bottom_at": "Γ", "distance_to_the_next_conduction_band_eV": 1.32, "hole_mass_mₑ": 1.4, "hole_masses_by_direction_mₑ": {"in the ab plane": 1.2, "along c": 1.8}, "hole_density_of_states_mass_mₑ": 6.6, "effective_density_of_valence_states_at_300_K_per_cm3": 4.3e+20, "valence_top_at": "near k = (0.05, 0.63, 0)", "distance_to_the_next_valence_band_eV": 0.0}, "ground_state": {"method": "r²SCAN+rVV10", "program": "dft", "energy_above_hull_meV_per_atom": 0, "magnetic_order": "none"}, "notes_on_the_results": {"notes": ["The valence band comes within 0.02 eV of its top at Γ too."]}, "run_times": {"this_property": ["r²SCAN+rVV10 single point with band energies, 2 runs (7 atoms, 4×4×4 k-mesh): 8 s (bands at 1 k-point) and 18 s (bands at 48 k-points) on 4 vCPUs (AMD EPYC).", "r²SCAN+rVV10 single point with band energies, 5 runs (7 atoms, 4×4×4 k-mesh): from 11 s (bands at 264 k-points) to 19 s (bands at 320 k-points) on 16 vCPUs (AMD EPYC), summing to 74 s.", "BoltzTraP2, band interpolation and Boltzmann transport (7 atoms, 4 bands, 814 irreducible k-points): 32 s on 4 vCPUs (AMD EPYC).", "Together these used 24 vCPU-minutes."]}}